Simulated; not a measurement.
{"formula": "Ra2Pt3O8", "space_group": "C2/m", "property": "spin–orbit splittings at the band edges", "method": {"name": "r²SCAN with spin–orbit coupling", "program": "dft", "known_error": "In our tests on 11 semiconductors with no atom heavier than tellurium, r²SCAN's split-off energies were typically 5% under the measured ones (in Carrier and Wei, arXiv:cond-mat/0403409), while its gaps are usually too narrow, and its spin splittings have had only one test against measurement (Sakano et al., arXiv:1205.3005)."}, "notes": ["The bands, and so the gap, were made self-consistent with spin–orbit coupling, with no atom moved.", "The crystal has an inversion, which with time reversal keeps every level twofold, so no band's spins are split.", "Coordinates of k are in the reciprocal axes of the conventional cell.", "The remaining notes are on the crystal's structure and ground state.", "Rough estimates, from structures that learned potentials relaxed, put some other structures of this formula higher, and DFT didn't calculate them.", "Nearly all the compounds of Ra from which the hull is built are copies of like elements' compounds, so a missing competing phase is likelier than usual."], "caution": "The crystal's structure or ground state is in some doubt; see the notes after the results.", "structure": {"cell": {"a": 12.665, "b": 6.373, "c": 5.469, "beta": 109.85}, "sites": [["Ra", "4i", 0.2816, 0, 0.8239], ["Pt", "2a", 0, 0, 0], ["Pt", "4h", 0, 0.2515, 0.5], ["O", "4i", 0.0816, 0, 0.3961], ["O", "4i", 0.4111, 0, 0.5474], ["O", "8j", 0.0892, 0.2209, 0.8847]], "relaxed_in": "r²SCAN", "starting_structure": "a guess, made by putting other elements into another crystal's structure, with its cell estimated from like compounds, by learned potentials and a fit to DFT's volumes"}, "values": {"r²SCAN_gap_without_the_coupling_eV": 1.04, "r²SCAN_gap_with_the_coupling_eV": 1.12, "valence_top_at": "zone-boundary point k = (0, 0, 0.5)", "conduction_bottom_at": "near k = (0.09, 0.36, −0.47)", "valence_spin_splitting_meV": 0, "valence_spin_splitting_coefficient_α_eV_Å": 0, "conduction_spin_splitting_meV": 0, "conduction_spin_splitting_coefficient_α_eV_Å": 0}, "ground_state": {"method": "r²SCAN", "program": "dft", "energy_above_hull_meV_per_atom": 54, "magnetic_order": "none"}, "notes_on_the_results": {"notes": ["Without the coupling, neither edge is a threefold level that lies clear of the other bands, so no split-off energy is given.", "The remaining notes are on the crystal's structure and ground state.", "In our tests on compounds of Rh, Ir, Pd, Pt or Au with oxygen or a halogen, so narrow a gap in r²SCAN was typically 45 to 65% narrower than HSE06's, which may itself be too wide."]}, "run_times": {"this_property": ["r²SCAN+SOC single point with band energies (13 atoms, 48 k-points, with a search for the band edges over many further k-points): 7.0 min on 16 vCPUs (Intel Xeon)."]}}